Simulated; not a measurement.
{"step": "Si• + HF → Si–F + H", "site": "a dangling bond on Si, backed by one Ge, one O and one Si", "place": "0.7 Å into the Si₀.₅Ge₀.₅ from interface 2, strained Si₀.₅Ge₀.₅(001) under SiO₂", "stack": "SiO₂ on strained Si₀.₅Ge₀.₅(001)", "series": ["a molecule that passivates one dangling bond and frees an H atom (at H111, a dangling bond on Si, backed by one Ge, one O and one Si) in a stack of SiO₂ on strained Si₀.₅Ge₀.₅(001), by the molecule", "the step X• + HF → X–F + H (X is the site's own atom), at the dangling bonds in a stack of SiO₂ on strained Si₀.₅Ge₀.₅(001)", "X• + HF → X–F + H (X is the site's own atom), at the dangling bond that H111 leaves in a stack of SiO₂ on Si(001) (model 3), and in stacks of the same bonding, by the channel's share of Ge"], "model": "The clean cell has 208 atoms and is 10.9 × 10.9 Å in the plane. It repeats 18 Å of Si₀.₅Ge₀.₅ and 12 Å of amorphous SiO₂, with no vacuum. In the plane the Si₀.₅Ge₀.₅ has r²SCAN's lattice constant of Si (a = 5.444 Å). The alloy is ordered, but its atoms that bond to the film's anions are all Si, and so are those that bear H. Its band edges are those of a 16-atom cell, which in r²SCAN lay within 0.06 eV (about 10% of the gap) of the mean of six random 64-atom ones. The film is one small, fully bonded network of about 2.2 g/cm³, which stands in for the glass. The channel's atoms with one, two and three bonds to O number 2, 5 and 2 at interface 1, and 2, 5 and 0 at interface 2. The cell has the bonds of a model of SiO₂ on Si(001). That is one of 48 networks that were annealed by switching bonds under a model of springs, with six H atoms on chosen sorts of site. The learned potential PET-MAD relaxed the lowest, and r²SCAN chose among eight for a low energy, a clean gap, a small field in the channel and a usual density. The cell was aged until 47 anneals and pushes with PET-MAD proposed nothing that r²SCAN put 0.01 eV lower. r²SCAN then relaxed its atoms and its period. A real interface has many local structures, and this is only one. The disorder of so small a cell leaves a built-in field of about 0.5 V/nm in the film, in HSE06, which shifts its levels with depth.", "method": "Plane-wave PAW DFT in our DFT code, with waves that fade out about a cutoff of 510 eV and end at 561, the one k-point (¼, ¼, ¼) and 0.01 eV of Gaussian smearing. A model of springs sketched routes for this step, with its possible partners and the sides from which they meet. A learned potential followed those, and proposed 2 routes. The meta-GGA r²SCAN took a single point at each one's top, and relaxed the ends of each, with all atoms free in a fixed lattice. It ran a climbing-image nudged elastic band of five inner images on 2 of them, and the one with about the lowest top is given, with a preference for the named bonds and for low ends. The screened hybrid HSE06 then relaxed that route's ends and band again. The values in the double range-separated hybrid HISS and the long-range corrected hybrid LC-ωPBE are single points on HSE06's structures. The values in r²SCAN+rVV10 and the GGA RPBE are single points on r²SCAN's structures. The periodic images of each stage's fitted dipole are removed by this study's own model of layered dielectrics. Every functional's start, top and end were solved with a search for lower electronic states. This is one step at one site of one model, and another mechanism can be lower. The energies have no vibrations, tunnelling or temperature.", "known_errors": "Against 10 measured activation energies of H₂'s reaction with dangling bonds and of the H's loss, with zero-point terms, HSE06 was 0.35 eV off on average (16% of their size). That missed our marks, but beat predicting no change between like cases. The others' mean misses were: HISS 0.36 eV (17%), r²SCAN 0.39 eV (18%). At the Si and Ge of a channel, its barriers counted from H₂ in the gas were on average 0.33 eV too low (21%), and its energies to free an H atom 0.48 eV too high (18%). Some of the measured barriers count from H₂ dissolved in the oxide, which could move that first error by 0.1 eV (6%) either way. Those are all in Si, SiGe, SiC or SiO₂, and no other material's, passivant's or step's energy was checked. In 162 cases drawn at random, a wider search from another seed found a top over 0.1 eV lower in r²SCAN for 11, by up to 1.05 eV (65% of its barrier). In 124 cases, VASP's r²SCAN barrier on the same structures differed by 0.01 eV on average (0.9%). A site alone was relaxed once from the clean stack's structure, with no search for lower forms. ", "notes": ["In HSE06 and r²SCAN the H that is given off ends bonded to Si12, and not as a free atom.", "In HSE06 and r²SCAN the program warned that an end may lie above its minimum, which would make the barrier from it too low.", "In HSE06 the path from the start has to climb at least 0.81 eV out of a well past the top, which is more than its barrier. So no rate is given that way.", "In HSE06 the path passes a well of at least 0.81 eV, so it is more than one step, and only one of its tops was climbed.", "In HSE06 the path dips at least 0.26 eV under its start on that side of the top, so the barrier from that dip is higher.", "In HSE06 the path dips at least 0.50 eV under its end on that side of the top, so the barrier from that dip is higher.", "In r²SCAN the path from the start has to climb at least 0.82 eV out of a well past the top, which is more than its barrier. So no rate is given that way.", "In r²SCAN the path passes a well of at least 0.82 eV, so it is more than one step, and only one of its tops was climbed.", "In r²SCAN the path dips at least 0.27 eV under its start on that side of the top, so the barrier from that dip is higher.", "In r²SCAN the path dips at least 0.59 eV under its end on that side of the top, so the barrier from that dip is higher."], "conventions": "The reaction energy is the end's less the start's. Each is this route's own local minimum, with the reactants or the products side by side, and their lowest form can lie well under it. Atoms keep their numbers in the clean stack, but for added ones and the site's own H, which follow those, and z runs across the layers. Each near atom is given in one periodic image, so a bond may cross the cell's edge. An IAO charge is an atom's charge in our DFT code's intrinsic atomic orbitals.", "bonds_in_HSE06": {"broken": ["Si12–Ge20", "F209–H210"], "formed": ["Si1–F209", "Si12–H210"]}, "barrier_eV": {"HSE06": 0.28, "HISS": 0.33, "LC-ωPBE": 0.48, "r²SCAN": 0.19, "r²SCAN+rVV10": 0.18, "RPBE": 0.11}, "reverse_barrier_eV": {"HSE06": 1.13, "HISS": 1.21, "LC-ωPBE": 1.31, "r²SCAN": 1.23, "r²SCAN+rVV10": 1.22, "RPBE": 1.09}, "reaction_energy_eV": {"HSE06": -0.86, "HISS": -0.88, "LC-ωPBE": -0.84, "r²SCAN": -1.04, "r²SCAN+rVV10": -1.04, "RPBE": -0.99}, "eV over the neutral dangling bond alone and HF in the gas": {"start": {"HSE06": 0.46, "HISS": 0.46, "LC-ωPBE": 0.47, "r²SCAN": 0.29, "r²SCAN+rVV10": 0.13, "RPBE": 0.86}, "top": {"HSE06": 0.73, "HISS": 0.79, "LC-ωPBE": 0.94, "r²SCAN": 0.48, "r²SCAN+rVV10": 0.31, "RPBE": 0.97}, "end": {"HSE06": -0.4, "HISS": -0.42, "LC-ωPBE": -0.37, "r²SCAN": -0.76, "r²SCAN+rVV10": -0.91, "RPBE": -0.12}}, "eV over the neutral passivated site alone and a free H atom": {"start": {"HSE06": 0.11, "HISS": 0.22, "LC-ωPBE": 0.26, "r²SCAN": 0.09, "r²SCAN+rVV10": 0.02, "RPBE": 0.19}, "top": {"HSE06": 0.38, "HISS": 0.55, "LC-ωPBE": 0.74, "r²SCAN": 0.28, "r²SCAN+rVV10": 0.2, "RPBE": 0.29}, "end": {"HSE06": -0.75, "HISS": -0.67, "LC-ωPBE": -0.57, "r²SCAN": -0.96, "r²SCAN+rVV10": -1.02, "RPBE": -0.8}}, "reaction_energy_between_the_separated_parts_eV": {"HSE06": 0.35, "HISS": 0.25, "LC-ωPBE": 0.21, "r²SCAN": 0.2, "r²SCAN+rVV10": 0.11, "RPBE": 0.68}, "agreement_of_the_functionals": {"spread_of_the_barrier": "0.37 eV, or 132% of HSE06's barrier", "all_give_the_reaction_energy_one_sign": true}, "paths": {"HSE06": {"distance_along_it_angstrom": [0.0, 2.06, 3.88, 5.48, 8.01, 10.04, 11.96], "uncorrected_energy_eV": [0.0, -0.26, 0.28, -1.36, -0.55, -0.86, -0.86], "lengths_angstrom": {"Si1–F209": [3.1, 1.67, 1.68, 1.61, 1.63, 1.6, 1.59], "Si12–Ge20": [2.43, 2.43, 2.42, 2.43, 2.43, 2.35, 2.93], "Si12–H210": [3.08, 3.48, 3.4, 3.44, 2.96, 2.19, 1.52], "F209–H210": [0.96, 1.35, 1.9, 2.42, 2.25, 2.41, 2.43]}}, "r²SCAN": {"distance_along_it_angstrom": [0.0, 2.03, 3.86, 5.58, 8.12, 10.22, 12.12], "uncorrected_energy_eV": [0.0, -0.27, 0.2, -1.63, -0.82, -1.03, -1.04], "lengths_angstrom": {"Si1–F209": [3.09, 1.67, 1.68, 1.62, 1.64, 1.6, 1.6], "Si12–Ge20": [2.43, 2.44, 2.42, 2.43, 2.43, 2.35, 2.89], "Si12–H210": [3.09, 3.46, 3.42, 3.65, 2.98, 2.2, 1.52], "F209–H210": [0.96, 1.35, 1.86, 2.42, 2.25, 2.4, 2.42]}}}, "hydrogen's_vibrations_in_r²SCAN": {"moving_atoms_with_all_others_held": ["H210"], "harmonic_modes_per_cm": {"start": [819, 931, 3023], "top": [504, 1007, 2635], "end": [530, 649, 1957]}, "note": "The top's unstable mode needs atoms that are held here, so it isn't among these, and the top's zero-point term keeps a mode too many.", "zero_point_energy_to_add_eV": {"barrier": {"H": -0.039, "D": -0.028}, "reverse_barrier": {"H": 0.063, "D": 0.044}, "reaction_energy": {"H": -0.101, "D": -0.072}}}, "electrons_in_HSE06": {"gap of Si₀.₅Ge₀.₅, eV": 0.74, "start": {"iao_charges": {"F209": -0.51, "H210": 0.44, "Si1": 0.55}, "hirshfeld_spins": {"Si1": 0.44}, "localised orbitals over the valence edge of Si₀.₅Ge₀.₅": [{"eV": -0.27, "spin": "up", "filling": 1.0, "largest_shares": {"Si1": 0.35, "O154": 0.05}}, {"eV": 1.1, "spin": "down", "filling": 0.0, "largest_shares": {"Si1": 0.24, "Si10": 0.05, "Ge9": 0.04}}]}, "top": {"iao_charges": {"F209": -0.57, "H210": 0.35, "Si1": 0.84}, "hirshfeld_spins": {"Si1": 0.24, "Ge9": 0.09, "H210": 0.08, "F209": 0.06}, "localised orbitals over the valence edge of Si₀.₅Ge₀.₅": [{"eV": 0.58, "spin": "up", "filling": 1.0, "largest_shares": {"H210": 0.17, "Si1": 0.16, "Ge9": 0.09, "Ge22": 0.06}}]}, "end": {"iao_charges": {"F209": -0.54, "H210": -0.08, "Si1": 1.14}, "hirshfeld_spins": {"Ge20": 0.34, "Si12": 0.07, "H210": 0.07}, "localised orbitals over the valence edge of Si₀.₅Ge₀.₅": [{"eV": 0.18, "spin": "down", "filling": 0.0, "largest_shares": {"Ge20": 0.28, "H210": 0.08, "Si12": 0.07, "Ge15": 0.05}}]}}, "ends_in_HSE06": {"start": [{"atom": "F209", "bonds_angstrom": {"H210": 0.959}}, {"atom": "H210", "bonds_angstrom": {"F209": 0.959}}, {"atom": "Si1", "bonds_angstrom": {"O154": 1.643, "Si10": 2.304, "Ge9": 2.356}, "bond_angles_degrees": [113.4, 115.7, 120.6]}], "end": [{"atom": "F209", "bonds_angstrom": {"Si1": 1.591}}, {"atom": "H210", "bonds_angstrom": {"Si12": 1.519}}, {"atom": "Si1", "bonds_angstrom": {"F209": 1.591, "O154": 1.624, "Si10": 2.344, "Ge9": 2.357}, "bond_angles_degrees": [100.6, 103.6, 106.6, 108.9, 117.7, 120.0]}]}, "near_atoms_in_HSE06_angstrom": {"start": {"H210": [-0.58, 0.53, -0.2], "O187": [0.87, 0.31, -0.38], "F209": [-1.45, 0.88, -0.04], "Si1": [-2.01, -1.96, 1.1], "Si2": [1.52, 1.47, 0.68], "Si133": [1.1, -0.01, -1.98], "O178": [-0.36, -0.16, -2.64], "Si12": [-0.09, 2.71, 1.9], "Ge9": [-2.84, -0.01, 2.14], "Si10": [-0.1, -2.78, 2.09], "O207": [-1.94, 1.96, -2.46], "O154": [-2.11, -2.14, -0.53], "Si142": [-1.46, 0.76, -3.4], "Si17": [-1.38, 1.39, 3.4], "O156": [-3.76, 1.79, -0.47], "Si139": [-2.96, 2.74, -1.48], "O160": [-2.1, 3.86, -0.7], "Si6": [-4.44, 1.13, 0.83], "Si3": [-1.23, 4.36, 0.61], "Si129": [-3.21, -2.82, -1.52], "O189": [-4.05, -1.61, -2.2], "Ge20": [1.3, 4.1, 3.34], "Si19": [-1.4, -4.07, 3.53], "Ge22": [-4.2, -1.34, 3.61], "O185": [-4.2, -3.78, -0.67]}, "top, those over 0.1 Å from the start": {"H210": [0.0, 0.0, 0.0], "O187": [0.7, 0.53, -0.48], "F209": [-0.57, -1.63, -0.79], "Si1": [-1.46, -1.58, 0.64], "Si2": [1.49, 1.61, 0.73], "Si133": [1.1, 0.02, -2.08], "O178": [-0.26, -0.13, -2.91], "Ge9": [-2.7, -0.08, 2.06], "O207": [-1.83, 1.88, -2.35], "O154": [-2.72, -2.39, -0.04], "O156": [-3.53, 1.7, -0.39], "Si6": [-4.35, 1.09, 0.88], "Si129": [-3.39, -2.94, -1.4], "Ge22": [-4.14, -1.38, 3.52], "O185": [-4.49, -3.99, -0.82]}, "end, those over 0.1 Å from the start": {"H210": [-1.26, 1.68, 0.59], "O187": [1.14, 0.21, -0.47], "F209": [-1.25, -0.52, -0.43], "Si1": [-1.71, -1.47, 0.76], "Si2": [1.53, 1.42, 0.58], "Si133": [1.23, -0.03, -2.06], "O178": [-0.19, -0.19, -2.8], "Si12": [-0.37, 2.46, 1.54], "Si10": [-0.12, -2.67, 1.99], "O207": [-1.79, 1.87, -2.3], "O154": [-2.59, -2.57, -0.06], "O156": [-3.6, 1.77, -0.39], "O160": [-2.1, 3.97, -0.79], "Si3": [-1.24, 4.44, 0.55], "Si129": [-3.36, -3.0, -1.42], "O189": [-4.0, -1.68, -2.13], "Si19": [-1.45, -4.0, 3.43], "O185": [-4.48, -4.01, -0.82]}}, "other_routes_in_r²SCAN": ["Its top lies 0.60 eV over the given one's."], "run_times": ["r²SCAN relaxation in our DFT code (208 atoms): 57 s on 16 vCPUs (AMD EPYC).", "r²SCAN single point with a search for lower states in our DFT code, 6 runs (207 to 209 atoms): 113 to 329 s each on 16 vCPUs (AMD EPYC, Intel Xeon, Intel Xeon 6975P-C).", "sketches of the reaction's routes from a model of springs: 3 s on 2 vCPUs (Intel Xeon).", "searches for saddles and their ends with a learned potential, and not DFT (209 atoms): 79 s on one shared H100.", "r²SCAN single point in our DFT code, 2 runs (209 atoms): 111 to 132 s each on 16 vCPUs (Intel Xeon 6975P-C).", "r²SCAN relaxation of a reaction's end in our DFT code, 8 runs (207 to 209 atoms): 120 to 856 s each on 16 vCPUs (AMD EPYC, Intel Xeon).", "r²SCAN elastic band in our DFT code, 2 runs (209 atoms): 1,972 to 3,167 s each on 32 vCPUs (AMD EPYC 9755).", "HSE06 relaxation in our DFT code (208 atoms): 292 s on 16 vCPUs (AMD EPYC).", "HSE06 single point with a search for lower states in our DFT code, 2 runs (207 to 208 atoms): 31 to 32 s each on one H200.", "HSE06 relaxation of a reaction's end in our DFT code (209 atoms): 634 s on 16 vCPUs (AMD EPYC).", "HSE06 relaxation of a reaction's end in our DFT code, 2 runs (208 to 209 atoms): 15 to 23 s each on one H100.", "HSE06 elastic band in our DFT code (209 atoms): 397 s on one H100.", "HSE06 single point with a search for lower states in our DFT code, 4 runs (208 to 209 atoms): 33 to 38 s each on one H100.", "HSE06 relaxation of a reaction's end in our DFT code (207 atoms): 24 s on one H200.", "HISS single point with a search for lower states in our DFT code, 3 runs (208 to 209 atoms): 49 to 64 s each on one H100.", "HISS single point with a search for lower states in our DFT code, 2 runs (209 atoms): 610 to 761 s each on 32 vCPUs (AMD EPYC, Intel Xeon).", "HISS single point with a search for lower states in our DFT code (207 atoms): 46 s on one H200.", "RPBE single point with a search for lower states in our DFT code, 6 runs (207 to 209 atoms): 79 to 274 s each on 16 vCPUs (AMD EPYC, AMD EPYC 9R45, Intel Xeon).", "r²SCAN+rVV10 single point with a search for lower states in our DFT code, 6 runs (207 to 209 atoms): 103 to 624 s each on 16 vCPUs (AMD EPYC, Intel Xeon).", "LC-ωPBE single point with a search for lower states in our DFT code, 2 runs (209 atoms): 1,313 to 2,246 s each on 32 vCPUs (AMD EPYC).", "LC-ωPBE single point with a search for lower states in our DFT code, 2 runs (207 to 208 atoms): 62 to 81 s each on one H200.", "LC-ωPBE single point with a search for lower states in our DFT code, 2 runs (208 to 209 atoms): 67 to 115 s each on one H100.", "r²SCAN displacements of hydrogen in our DFT code, 3 runs (209 atoms): 350 to 684 s each on 16 vCPUs (AMD EPYC, Intel Xeon)."]}